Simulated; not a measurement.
{"material": "amorphous SiO₂/largely crystalline HfO₂ with an oxide layer of 75% Y and 25% Mg", "family": "dipole layers between amorphous silica and largely crystalline hafnia", "design": {"dopant": "Mg", "codopant": "Y", "share": 75}, "added_cations_1e14_per_cm2": {"Mg": 1.81, "Y": 5.44}, "method": "Learned potentials made this structure. NEP89 quenched the two films, and PET-MAD relaxed them, and then, with every mass set to 25 u, melted the middle of the stack at 5000 K, held it at 3200 K for 4.5 ps, cooled it to 1400 K in 9 ps and then to 100 K, and relaxed it. r²SCAN at 500 eV (PAW, Γ point, dipole correction) then relaxed it for up to 12 steps, towards 0.12 eV/Å. Atoms tagged 0 stayed where the potentials put them, and those tagged 2 moved as one body. The undoped stacks' and crystalline oxides' values were calculated beforehand in the DFT code, with the same PAW files. A threshold shift is the vacuum step of a blank, which is the same stack with a layer of HfO₂, less this stack's.", "check_against_measurements": "This method missed its check: for six elements, differences between mean shifts were 0.32 V off, where 0.25 was allowed and predicting no change gives 0.44. That supports a large change's direction, and not its size. The other quantities are unchecked. Measured with Y alone, in other stacks: −0.14 V for 0.1 nm of its oxide, and −0.22 V for 0.7 nm (Zheng et al., IEEE Transactions on Electron Devices, 2022).", "limits": "There is no silicon channel, gate metal or fixed charge, and the layer was put at the interface by hand. The potentials have no explicit long-range electrostatics. PET-MAD's energies favour large dipoles more than r²SCAN's do, so it probably exaggerates differences between layers. The slab's free faces can set its gap. The melt's height is fixed by an assumed volume for each oxide, which the added thickness mostly repeats.", "note": "This is one small glass. Its step scatters from glass to glass by 0.6 to 1.2 V, depending on the layer, so only the mean of many is a prediction. A state's shares are as the DFT code divides it among the atoms, and another division would give other shares.", "zero_of_the_shifts": "The blank only adds HfO₂ to HfO₂, which should shift nothing, yet its vacuum step lies 0.26 ± 0.05 V from that of the stack with no layer, for an unknown cause. So the zero of these shifts is unsure by about that much, and those from the blank were mostly more negative than the measured ones.", "threshold_shift_of_all_cells_V": {"mean": -0.417, "standard_error": 0.074, "cells": 127, "mean_from_the_stack_with_no_layer": -0.151}, "r2SCAN": {"vacuum_step_hafnia_less_silica_eV": -1.432, "slab_gap_eV": 4.145, "highest_filled_state_shares": {"O": 0.94, "Si": 0.01, "Hf": 0.04, "Y": 0.01, "Mg": 0.0}, "lowest_empty_state_shares": {"O": 0.39, "Si": 0.0, "Hf": 0.6, "Y": 0.0, "Mg": 0.0}, "threshold_shift_V": -0.157, "largest_force_left_eV_per_angstrom": 0.062, "dopants": {"Mg": {"effective_coordination_number": 4.4, "oxygen_bond_angstrom": 1.976, "share_of_its_oxygens_on_Si": 0.57, "share_of_its_oxygens_on_Hf": 0.43}, "Y": {"effective_coordination_number": 5.29, "oxygen_bond_angstrom": 2.265, "share_of_its_oxygens_on_Si": 0.39, "share_of_its_oxygens_on_Hf": 0.71}}, "Si_O_Si_bridges": 41, "oxygens_on_one_Si": 14, "O_O_bonds": 0}, "structure_from_the_learned_potentials": {"cell_angstrom": [10.5, 10.5, 29.0], "elements": "O Si O O Si O O O O O O O Si Si O O Si Si O O Si O O O O O O Si Si O Si Si O Si Si Si O Si O O O Si Si O O O O O Si Si O O Si Si O O O O O O Si O O O O Si O O O O Si O O O O Hf O O Hf O O O O O O O Hf O O O O O O Hf O O O O Hf O O O Hf Hf O O Hf Hf O O O O O O O O Hf O Hf O Hf Hf O Hf O Hf O Hf O Hf Hf O Hf O O Hf O Hf Hf O O Hf O Hf Y O Y O O O O O O O Y Mg Y O Mg O Y O Y", "tags": "1110101000100111000001001001111110110001010111110001001000010100101100101222221122111122212121221122121111222111111212221222212121112121222112111111111111111111111", "positions_angstrom": [[1.929, 4.352, 10.364], [9.406, 7.765, 11.423], [8.24, 3.415, 11.502], [10.174, 3.996, 5.353], [2.564, 2.333, 16.057], [6.128, 1.006, 5.831], [5.637, 1.652, 10.341], [4.032, 7.667, 8.454], [0.287, 7.834, 7.669], [8.171, 8.088, 8.018], [2.895, 3.333, 12.597], [9.475, 1.37, 5.744], [5.433, 10.312, 6.725], [2.929, 5.218, 9.384], [9.847, 8.448, 10.0], [5.32, 8.216, 11.859], [9.619, 8.668, 8.419], [2.504, 10.096, 6.987], [2.319, 4.42, 5.732], [2.261, 8.677, 6.185], [0.765, 8.012, 6.124], [6.778, 6.896, 10.049], [1.303, 0.606, 6.614], [10.314, 9.224, 5.514], [7.939, 8.317, 11.847], [5.412, 8.695, 6.408], [7.575, 3.194, 5.655], [2.878, 4.682, 11.679], [4.056, 9.164, 12.075], [5.551, 2.366, 13.223], [6.453, 6.15, 14.315], [8.481, 1.762, 11.263], [10.089, 4.074, 9.945], [4.936, 7.294, 7.15], [5.711, 1.361, 11.956], [9.43, 4.54, 11.337], [6.409, 2.52, 7.957], [6.594, 1.3, 9.018], [6.242, 6.45, 7.597], [4.079, 5.218, 10.608], [8.523, 5.543, 8.577], [6.647, 7.357, 11.598], [10.264, 0.127, 6.398], [8.066, 1.288, 9.732], [9.974, 1.419, 11.709], [10.48, 8.061, 12.531], [5.03, 5.441, 14.66], [6.622, 6.146, 12.672], [9.132, 2.937, 6.062], [0.816, 5.0, 5.985], [6.099, 10.469, 8.208], [2.146, 6.74, 9.393], [6.217, 2.586, 6.332], [9.75, 4.507, 8.451], [10.356, 4.393, 12.714], [9.269, 3.171, 7.666], [0.504, 5.069, 7.583], [4.152, 6.164, 6.274], [0.719, 6.55, 5.421], [3.044, 8.798, 10.846], [3.755, 4.588, 6.504], [2.542, 5.873, 12.691], [2.544, 9.824, 8.579], [3.454, 4.271, 8.068], [9.166, 6.129, 11.265], [7.463, 6.754, 8.59], [4.604, 0.184, 12.167], [7.336, 1.006, 12.23], [3.888, 0.28, 6.584], [4.923, 3.544, 6.006], [2.832, 8.285, 9.321], [9.679, 10.195, 7.861], [3.884, 0.62, 20.096], [2.811, 2.386, 21.627], [0.085, 2.378, 21.822], [4.215, 7.628, 22.117], [2.843, 0.629, 23.578], [8.095, 0.63, 23.578], [0.47, 7.684, 17.052], [8.846, 7.632, 20.012], [0.079, 5.874, 21.826], [8.089, 4.129, 23.593], [9.419, 4.064, 19.945], [4.159, 9.579, 17.991], [3.254, 3.732, 15.632], [6.796, 7.627, 14.886], [9.462, 4.125, 22.117], [2.839, 4.126, 23.588], [0.404, 0.623, 23.637], [6.038, 10.33, 15.811], [2.802, 5.872, 21.63], [4.107, 7.612, 19.917], [8.052, 5.872, 21.632], [8.208, 5.758, 19.45], [8.062, 2.388, 21.632], [0.085, 9.373, 21.818], [9.28, 0.606, 20.043], [6.913, 8.76, 17.924], [1.552, 2.377, 23.209], [8.092, 7.626, 23.582], [1.418, 1.696, 15.048], [5.65, 7.632, 23.647], [7.894, 8.845, 16.061], [9.397, 4.494, 14.587], [9.178, 2.617, 14.39], [9.74, 5.901, 18.103], [4.215, 4.129, 22.117], [6.804, 2.38, 23.214], [5.331, 9.377, 21.825], [3.678, 1.136, 16.122], [1.581, 4.244, 19.291], [1.736, 6.793, 15.744], [3.882, 5.794, 17.876], [4.02, 4.215, 20.016], [1.663, 2.501, 17.447], [0.4, 7.626, 23.642], [2.736, 9.497, 19.468], [5.655, 0.629, 23.64], [9.467, 7.624, 22.114], [5.648, 4.129, 23.646], [8.254, 9.476, 19.386], [4.221, 0.631, 22.113], [2.84, 7.626, 23.584], [6.799, 5.878, 23.217], [5.336, 2.381, 21.824], [8.165, 2.294, 19.492], [5.328, 5.88, 21.831], [0.06, 4.024, 17.992], [2.809, 9.376, 21.629], [5.146, 7.63, 18.058], [2.762, 5.868, 19.538], [4.263, 2.336, 18.254], [1.551, 9.373, 23.209], [1.44, 9.393, 16.454], [8.061, 9.376, 21.63], [2.726, 2.273, 19.451], [0.397, 4.124, 23.643], [9.472, 0.625, 22.112], [6.802, 9.378, 23.211], [6.926, 0.731, 18.954], [9.386, 2.388, 17.868], [1.548, 5.873, 23.213], [4.441, 7.636, 16.253], [5.463, 0.855, 17.485], [0.824, 2.336, 13.063], [6.562, 6.187, 18.358], [0.091, 0.617, 16.917], [6.998, 3.906, 19.402], [1.685, 7.626, 18.879], [1.556, 0.522, 19.056], [9.542, 9.307, 17.855], [9.473, 7.647, 15.752], [6.372, 2.455, 16.649], [7.587, 5.106, 14.884], [3.576, 9.489, 15.662], [4.348, 3.692, 13.979], [1.598, 7.441, 13.643], [0.134, 4.436, 16.047], [3.486, 5.854, 15.893], [3.235, 8.935, 13.47], [5.417, 4.158, 18.028], [8.747, 0.081, 15.578], [7.258, 1.554, 14.806]]}, "structure_after_r2SCAN": {"cell_angstrom": [10.5, 10.5, 29.0], "elements": "O Si O O Si O O O O O O O Si Si O O Si Si O O Si O O O O O O Si Si O Si Si O Si Si Si O Si O O O Si Si O O O O O Si Si O O Si Si O O O O O O Si O O O O Si O O O O Si O O O O Hf O O Hf O O O O O O O Hf O O O O O O Hf O O O O Hf O O O Hf Hf O O Hf Hf O O O O O O O O Hf O Hf O Hf Hf O Hf O Hf O Hf O Hf Hf O Hf O O Hf O Hf Hf O O Hf O Hf Y O Y O O O O O O O Y Mg Y O Mg O Y O Y", "tags": "1110101000100111000001001001111110110001010111110001001000010100101100101222221122111122212121221122121111222111111212221222212121112121222112111111111111111111111", "positions_angstrom": [[1.926, 4.392, 10.386], [9.49, 7.724, 11.433], [8.361, 3.324, 11.495], [10.174, 3.996, 5.353], [2.974, 1.831, 15.732], [6.128, 1.006, 5.831], [5.686, 1.518, 10.376], [4.032, 7.667, 8.454], [0.287, 7.834, 7.669], [8.171, 8.088, 8.018], [3.051, 3.275, 12.456], [9.475, 1.37, 5.744], [5.433, 10.312, 6.725], [2.915, 5.236, 9.383], [9.814, 8.452, 10.002], [5.331, 7.686, 12.045], [9.619, 8.668, 8.419], [2.504, 10.096, 6.987], [2.319, 4.42, 5.732], [2.261, 8.677, 6.185], [0.765, 8.012, 6.124], [6.826, 6.839, 10.061], [1.303, 0.606, 6.614], [10.314, 9.224, 5.514], [7.985, 8.15, 11.934], [5.412, 8.695, 6.408], [7.575, 3.194, 5.655], [2.9, 4.717, 11.694], [4.193, 8.815, 12.036], [5.764, 1.934, 13.217], [6.769, 5.662, 14.208], [8.65, 1.709, 11.113], [10.131, 4.012, 9.902], [4.936, 7.294, 7.15], [5.942, 1.021, 11.909], [9.542, 4.475, 11.314], [6.409, 2.52, 7.957], [6.594, 1.3, 9.018], [6.242, 6.45, 7.597], [4.067, 5.284, 10.599], [8.523, 5.543, 8.577], [6.77, 7.095, 11.651], [10.264, 0.127, 6.398], [8.109, 1.32, 9.614], [10.166, 1.362, 11.436], [10.597, 8.111, 12.475], [5.327, 4.985, 14.432], [6.983, 5.779, 12.581], [9.132, 2.937, 6.062], [0.816, 5.0, 5.985], [6.099, 10.469, 8.208], [2.118, 6.745, 9.336], [6.217, 2.586, 6.332], [9.75, 4.507, 8.451], [10.531, 4.253, 12.624], [9.269, 3.171, 7.666], [0.504, 5.069, 7.583], [4.152, 6.164, 6.274], [0.719, 6.55, 5.421], [3.21, 8.736, 10.767], [3.755, 4.588, 6.504], [2.528, 5.819, 12.786], [2.544, 9.824, 8.579], [3.454, 4.271, 8.068], [9.347, 6.078, 11.249], [7.463, 6.754, 8.59], [5.016, -0.286, 12.111], [7.602, 0.802, 12.069], [3.888, 0.28, 6.584], [4.923, 3.544, 6.006], [2.824, 8.276, 9.282], [9.679, 10.195, 7.861], [4.422, 0.083, 19.7], [3.343, 1.85, 21.234], [0.617, 1.842, 21.428], [4.747, 7.091, 21.724], [3.375, 0.093, 23.184], [8.627, 0.094, 23.185], [0.802, 7.084, 16.949], [9.373, 7.1, 19.609], [0.611, 5.338, 21.433], [8.621, 3.592, 23.199], [9.918, 3.528, 19.56], [4.646, 9.052, 17.635], [3.609, 3.26, 15.387], [7.156, 7.091, 14.862], [9.994, 3.588, 21.724], [3.371, 3.59, 23.194], [0.936, 0.087, 23.243], [6.543, 9.853, 15.537], [3.334, 5.336, 21.236], [4.639, 7.076, 19.514], [8.584, 5.336, 21.238], [8.663, 5.22, 19.078], [8.594, 1.852, 21.238], [0.618, 8.836, 21.425], [9.774, 0.064, 19.648], [7.36, 8.269, 17.607], [2.085, 1.841, 22.816], [8.624, 7.089, 23.189], [1.829, 1.201, 14.72], [6.182, 7.096, 23.254], [8.391, 8.392, 15.769], [9.69, 4.17, 14.485], [9.533, 2.289, 14.13], [10.203, 5.361, 17.73], [4.747, 3.592, 21.723], [7.336, 1.844, 22.821], [5.863, 8.841, 21.432], [4.123, 0.677, 15.834], [2.101, 3.709, 18.941], [1.972, 6.135, 15.743], [4.386, 5.276, 17.489], [4.57, 3.73, 19.64], [2.1, 1.931, 17.144], [0.932, 7.09, 23.248], [3.25, 8.937, 19.121], [6.187, 0.092, 23.246], [9.999, 7.087, 21.721], [6.18, 3.592, 23.252], [8.699, 8.953, 19.052], [4.753, 0.094, 21.72], [3.372, 7.089, 23.191], [7.331, 5.342, 22.824], [5.868, 1.845, 21.431], [8.625, 1.754, 19.102], [5.86, 5.344, 21.437], [0.555, 3.438, 17.677], [3.341, 8.84, 21.235], [5.604, 7.106, 17.604], [3.312, 5.305, 19.16], [4.755, 1.858, 17.927], [2.084, 8.837, 22.816], [1.793, 8.782, 15.973], [8.593, 8.84, 21.236], [3.213, 1.709, 19.08], [0.93, 3.588, 23.25], [10.004, 0.089, 21.718], [7.334, 8.841, 22.818], [7.381, 0.185, 18.68], [9.866, 1.823, 17.511], [2.08, 5.336, 22.82], [4.706, 7.157, 15.883], [5.917, 0.327, 17.224], [1.038, 2.11, 12.862], [7.058, 5.685, 17.962], [0.55, 0.08, 16.49], [7.499, 3.396, 19.01], [2.151, 7.13, 18.607], [2.074, -0.057, 18.69], [9.926, 8.771, 17.438], [9.963, 7.105, 15.329], [6.909, 1.92, 16.445], [7.818, 4.572, 14.855], [3.979, 9.063, 15.361], [4.589, 3.337, 13.695], [1.47, 7.356, 13.852], [0.573, 3.816, 15.747], [3.748, 5.383, 15.566], [3.254, 8.69, 13.342], [5.936, 3.659, 17.582], [9.238, -0.392, 15.196], [7.69, 1.106, 14.55]]}, "run_times": ["melt and quench of 2 cells with the learned potential PET-MAD, 64 runs (163 atoms): 2,088 to 6,359 s each on 4 vCPUs (AMD EPYC, Intel Xeon).", "r²SCAN relaxation, 127 runs (163 atoms): 118 to 863 s each on 16 vCPUs (AMD EPYC, Intel Xeon).", "HSE06 single point, 4 runs (163 atoms): 732 to 803 s each on 16 vCPUs (AMD EPYC, Intel Xeon)."]}